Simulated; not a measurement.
{"formula": "CsCmS2", "space_group": "R-3m", "property": "band gap", "method": {"name": "HSE06, without phonons or spin–orbit coupling, but for the values that name the coupling", "program": "dft", "known_error": "We have no test on such magnets, and in our tests on four magnetic dioxides of actinides HSE06 missed the measured gap by 0.3 eV on average."}, "notes": ["Whether the gap is direct is judged in the zone of the magnetic cell, which is twice as large as the crystal's primitive cell and folds its bands.", "That is with the moments along c, and is only an estimate, since a magnet's band edges may be other states in the two methods.", "The remaining notes are on the crystal's structure and ground state.", "Nearly all the compounds of Cm from which the hull is built are copies of like elements' compounds, so a missing competing phase is likelier than usual.", "A non-collinear magnetic order, of which none was calculated, may be lower.", "r²SCAN+rVV10 can choose the wrong magnetic order, or give one to a crystal that really has none."], "structure": {"cell": {"a": 4.146, "c": 24.111}, "sites": [["Cs", "3a", 0, 0, 0], ["Cm", "3b", 0, 0, 0.5], ["S", "6c", 0, 0, 0.2286]], "relaxed_in": "r²SCAN+rVV10", "starting_structure": "a guess, made by putting other elements into another crystal's structure, with its cell estimated from like compounds, by learned potentials and a fit to DFT's volumes"}, "values": {"band_gap_eV": 2.92, "gap_type": "indirect", "least_direct_gap_eV": 2.98, "band_gap_with_spin_orbit_eV": 2.76}, "ground_state": {"method": "r²SCAN+rVV10", "program": "dft", "energy_above_hull_meV_per_atom": 0, "band_gap_eV": 2.26, "band_gap_with_spin_orbit_eV": 2.1, "magnetic_order": "antiferromagnetic"}, "notes_on_the_results": {"notes": ["The gap with spin–orbit coupling is HSE06's, less the 0.16 eV that the coupling takes from the gap in r²SCAN+rVV10 on this structure."]}, "run_times": {"this_property": ["HSE06 single point with band energies (8 atoms, 30 k-points, bands at 3 k-points, spin-polarised): 3.9 min on 16 vCPUs (Intel Xeon)."]}}